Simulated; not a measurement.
{"title": "Surface group's replacement, on hydroxylated α-Al₂O₃(0001), with 15.3 bridging OH per nm²: H₂O₂ replaces a surface OH with OOH, releasing H₂O", "sort": "surface group's replacement", "process": "Steps of this sort occur in a surface's treatment before or during atomic layer deposition. These molecules and this surface are one of many combinations that were calculated for comparison, and need not be a working process.", "equation": "OH* + H₂O₂ → OOH* + H₂O", "notation": "A star marks what is bound to the surface.", "surface": "hydroxylated α-Al₂O₃(0001), with 15.3 bridging OH per nm²", "molecules": ["H₂O₂, hydrogen peroxide", "H₂O, water"], "series": [{"series": "on several surfaces: H₂O₂ replaces a surface OH with OOH, releasing H₂O", "what_changes": "the surface", "here": "hydroxylated α-Al₂O₃(0001), with 15.3 bridging OH per nm²"}, {"series": "on hydroxylated α-Al₂O₃(0001), with 15.3 bridging OH per nm²: HY replaces a surface OH with Y, releasing H₂O", "what_changes": "the molecule HY", "here": "H₂O₂"}], "method": {"slab": "The slab was cut from the bulk crystal, with 4 Al–O₃–Al layers, of which the lowest is held. Each outer Al was replaced by three H. Its back is bare and relaxed. The cell has r²SCAN+rVV10's own lattice constants. For this record DFT relaxed all but the 35 held atoms of the slab's 154 (Al₄₉H₂₁O₈₄), in a periodic cell of 12.58 by 12.58 Å at 120° (1.37 nm²) that is 22.5 Å high. Any DFT that went into making the slab beforehand, as for its lattice constants, was done in our DFT code, another plane-wave PAW code.", "dft": "Plane-wave PAW DFT in VASP 6.6.1, with a cutoff of 500 eV, the Γ point alone, Gaussian smearing of 0.01 eV and a dipole correction. Each gas is one molecule in a box, at the same cutoff. The PAW datasets are VASP's Al, H_GW and O_GW_new, whose projectors are applied in real space on slabs. Structures were converged on r²SCAN+rVV10's own forces, to 0.03 eV/Å unless a doubt says otherwise, by our optimiser, in which a learned potential only chooses the next point. Each energy is then a single point from a fresh start, with its total moment held at a whole number. Where a closed shell on a slab had orbitals that polarise easily, or a narrow gap, a start with opposed moments was tried too, and a triplet if that won, if the gap was narrow or, in r²SCAN+rVV10, if one atom had filled and empty levels close together. A molecule with a small gap was tried at other total moments. Other methods began from r²SCAN+rVV10's moments, and on a slab kept an open shell's total. The lowest state is given, and that search can miss a lower one. The values in HSE06-D3(BJ), rev-vdW-DF2 and RPBE are such single points on r²SCAN+rVV10's structures, and not those methods' own minima or saddles. RPBE has no dispersion term, so can put a state that dispersion binds, as it does a large adsorbed molecule, far too high. Short launches in RPBE start each run, seed its spins, and print the charges of r²SCAN+rVV10's orbitals, which they then hold still. Their energies and forces, of which VASP can warn, aren't used.", "search": "Paths were searched with the potential PET-MAD (PET-MAD-S 1.6, learned from r²SCAN without spin), with D3(BJ) added. From 8 choices of reacting atoms it relaxed 160 poses with the bonds half made, tried to climb from 32 of them to saddles, and drove the bonds from 20 other starts, and found 9 paths, repeats included. The choices were of these sorts: in place of an OH bonded to two Al, with the molecule's hydrogen going straight to the OH; in place of an OH bonded to two Al, with the molecule's proton passed on by an OH bonded to two Al. A second learned potential made 134 further searches for saddles and relaxed 200 poses of the adsorbed gas. The path that is given began as the second potential's proposal. 4 of the lowest paths were then tried in DFT. The record gives one that runs downhill from the gas if there is one, and otherwise the lowest, preferring those without side reactions. Each saddle has a negative curvature in DFT, and was followed down on both sides. A lower path, or another reaction altogether, may exist. Any barrier between the gas and the path's start wasn't searched for in DFT.", "zero_point_terms": "They are harmonic, from the vibrations of 16 atoms at and around the reacting bonds, with all the others held. Each is for r²SCAN+rVV10's own states, and needn't suit a method whose value is between others. None is given for a value whose free molecule isn't wholly among those atoms. DFT's are from central differences of 0.03 Å, which soften the turning of an X–H, so that a free H₂'s or HF's reads up to about 200i cm⁻¹. "}, "known_errors": ["This sort of step hasn't been checked against measurements. Where 17 of our saddles' energies from the gas were set against experiments, mostly for small molecules on silicon and metals, r²SCAN+rVV10 was off by 0.38 eV on average (70% of their mean size), and too low in 16. On the same structures the error was 0.30 eV (55%) in rev-vdW-DF2, 0.28 eV (51%) in RPBE. These checks, and any counts of repeated searches, are from calculations in our DFT code, another code. On our DFT code's structures for 81 cases, VASP's barriers and energies differed from that code's by a mean 0.016 eV in r²SCAN+rVV10 (1.4% of their mean size), by 0.009 eV or less in HSE06-D3(BJ) and RPBE (under 1%), and by 0.031 eV in rev-vdW-DF2 (3%). In the 38 quickest of 64 cases that were repeated whole, r²SCAN+rVV10's values differed by a median 0.013 eV (1%). But three of those searches ended with another path or site, and had values up to fourfold, or 1.5 eV, apart.", "In 97 random steps of this kind, searched with one potential, a second search with twice the tries found a path more than 0.1 eV lower, or one with no barrier, in 16, where barriers averaged 0.9 eV. Three slower ones hadn't ended, and neither search can find a mechanism that wasn't among its routes.", "In our DFT code, a finer k-mesh moved barriers and reaction energies by under 0.01 eV on average (under 1%), and by 0.17 eV at most.", "Energies are electronic ones, extrapolated to no smearing, with no zero-point, thermal or entropy terms and no spin–orbit coupling. They hold for this slab and coverage, and the slab's size wasn't varied for this case."], "doubts": ["Some of these results are doubtful; see the notes after them."], "reacting_bonds": {"site_and_mechanism": "in place of an OH bonded to two Al, with the molecule's hydrogen going straight to the OH", "bonds_to_form": ["H157–O114", "Al110–O155"], "bonds_to_break": ["O155–H157"], "bonds_free_to_break_or_stay": ["Al100–O114", "Al110–O114"]}, "outcome": "One saddle was found on the path. The path's largest rise is from the adsorbed complex to the products apart.", "values": [{"quantity": "barrier", "definition": "The energy of the saddle less that of the adsorbed complex. The path itself starts 0.06 eV above the latter, and no barrier between those two was calculated.", "eV": null}, {"quantity": "saddle's energy from the gas", "definition": "The energy of the saddle less that of the reactants apart. It's negative where the saddle lies below the gas's level.", "eV": null}, {"quantity": "reverse barrier", "definition": "The energy of the saddle less that of the path's end.", "eV": null}, {"quantity": "largest rise", "definition": "Each method's own largest rise from one state to a later one, between the reactants and the products, among the states that it calculated. In r²SCAN+rVV10 it's from the adsorbed complex to the products apart.", "eV": null}, {"quantity": "adsorption energy", "definition": "The energy of the adsorbed complex less that of the reactants apart. It's negative where the gas binds, before it reacts. Only places near the reacting sites were searched.", "eV": {"r²SCAN+rVV10": -0.82, "HSE06-D3(BJ)": -0.76, "rev-vdW-DF2": -0.77, "RPBE": -0.33}, "agreement": "The slab's 3 methods with dispersion agree on the sign, and span 0.06 eV, or 7% of r²SCAN+rVV10's value. RPBE, without dispersion, has the same sign as r²SCAN+rVV10."}, {"quantity": "reaction energy"}, {"quantity": "reaction energy to the lowest product found"}, {"quantity": "reaction energy before anything leaves"}, {"quantity": "desorption energy of what leaves"}], "notes": ["No rate is given, since the barrier or the vibrations that were calculated don't support one.", "HSE06-D3(BJ)'s exact exchange is on VASP's coarser grid (PRECFOCK = Fast). "], "states": {"about": "All of these are r²SCAN+rVV10's, unless a key names another method. An atom's number is its place in the cell, and a bonded neighbour is any atom within about 1.3 times the sum of the covalent radii, which at a saddle can be a mere contact. Energies count from the surface before the step, with any arriving gas far away. An imaginary wavenumber is from DFT's curvature along a direction that the optimiser's model gave, so its size is roughly a lower limit. Stiff vibrations are the harmonic ones above 1300 cm⁻¹, of the atoms around the reacting bonds alone. A slab's gap and edges are those of the whole thin slab at its k-points, surface states and underside included, so they aren't the material's own. Where a molecule has no bound empty level, its LUMO is a state of its box. The dipole is the whole cell's, and is positive where its positive end is on top. Bader's charges are from VASP's smooth valence density, in basins that critic2 found, and in tests lay up to 0.23 e from those of our DFT code (about 6% of Si's, and 10% of H's). ", "in_order": [{"state": "the surface before the step", "is": "a minimum", "lengths_Å": {"Al100–O114": 1.94, "Al110–O114": 1.83}, "stiff_vibrations_per_cm": [3806], "bonded_neighbours_Å": {"Al100": "O92 1.89, O86 1.89, O81 1.89, O128 1.92, O121 1.93, O114 1.94", "Al110": "O129 1.82, O124 1.82, O114 1.83, O93 1.91, O89 1.94, O81 1.95", "O114": "H135 0.96, Al110 1.83, Al100 1.94"}, "bader_charges_e": {"Al100": 2.52, "Al110": 2.51, "O114": -1.46}, "gap_eV": {"r²SCAN+rVV10": 4.98, "HSE06-D3(BJ)": 5.65}, "band_edges_from_the_vacuum_eV": {"r²SCAN+rVV10": {"highest_filled": -5.57, "lowest_empty": -0.59}, "HSE06-D3(BJ)": {"highest_filled": -6.33, "lowest_empty": -0.68}}}, {"state": "the arriving gas", "is": "a molecule of H₂O₂", "lengths_Å": {"O155–H157": 0.97}, "stiff_vibrations_per_cm": [1383, 3729], "bonded_neighbours_Å": {"O155": "H157 0.97, O156 1.45", "H157": "O155 0.97"}, "bader_charges_e": {"O155": -0.61, "H157": 0.61}, "homo_lumo_gap_eV": {"r²SCAN+rVV10": 5.93, "HSE06-D3(BJ)": 7.35}}, {"state": "the adsorbed complex", "is": "a minimum off the path, the lowest that was found with the gas whole, which may lie at another site", "energy_eV": -0.82, "lengths_Å": {"O155–H157": 1.02, "H157–O129": 1.57, "O156–H136": 1.94}, "stiff_vibrations_per_cm": [1592, 2858, 3795], "bonded_neighbours_Å": {"O129": "H152 0.98, Al110 1.83, Al101 1.96", "H136": "O115 0.97", "O155": "H157 1.02, O156 1.46", "O156": "H158 0.97, O155 1.46", "H157": "O155 1.02"}, "bader_charges_e": {"O129": -1.5, "H136": 0.66, "O155": -0.67, "O156": -0.66, "H157": 0.67, "sum over the atoms from the gas": -0.04}, "gap_eV": {"r²SCAN+rVV10": 4.9, "HSE06-D3(BJ)": 5.67}, "dipole_e_Å": 0.73}, {"state": "the path's start", "is": "a minimum", "energy_eV": -0.77, "lengths_Å": {"H157–O114": 2.93, "Al110–O155": 3.78, "O155–H157": 1.01, "Al100–O114": 1.92, "Al110–O114": 1.8}}, {"state": "the saddle", "is": "a saddle", "lengths_Å": {"H157–O114": 1.05, "Al110–O155": 2.08, "O155–H157": 1.51, "Al100–O114": 2.94, "Al110–O114": 1.95}, "angles_deg": {"O155–H157–O114": 140, "Al100–O114–H157": 148, "Al110–O114–H157": 79, "H157–O155–Al110": 67, "O114–Al110–O155": 73}, "stiff_vibrations_per_cm": [1648, 2448, 3510], "bonded_neighbours_Å": {"Al100": "O81 1.76, O92 1.81, O86 1.84, O121 1.90, O128 1.94", "Al110": "O129 1.71, O124 1.75, O114 1.95, O89 2.00, O155 2.08", "O114": "H135 0.98, H157 1.05, Al110 1.95", "O155": "O156 1.47, Al110 2.08", "H157": "O114 1.05"}, "bader_charges_e": {"Al100": 2.5, "Al110": 2.51, "O114": -1.4, "O155": -0.74, "H157": 0.65}, "gap_eV": {"r²SCAN+rVV10": 4.16, "HSE06-D3(BJ)": 5.04}, "dipole_e_Å": 0.7, "other_bonds_since_the_reactants": "O81–Al110 and O93–Al110 parted"}, {"state": "the path's end", "is": "a minimum", "energy_eV": 1.22, "lengths_Å": {"H157–O114": 0.99, "Al110–O155": 1.78, "O155–H157": 3.44, "Al100–O114": 3.41, "Al110–O114": 1.96}, "stiff_vibrations_per_cm": [1635, 3365, 3606], "bonded_neighbours_Å": {"Al100": "O81 1.75, O92 1.81, O86 1.85, O121 1.91, O128 1.94", "Al110": "O129 1.73, O124 1.75, O155 1.78, O114 1.96, O117 2.11", "O114": "H135 0.97, H157 0.99, Al110 1.96", "O155": "O156 1.47, Al110 1.78", "H157": "O114 0.99"}, "bader_charges_e": {"Al100": 2.5, "Al110": 2.5, "O114": -1.38, "O155": -0.78, "H157": 0.68}, "gap_eV": {"r²SCAN+rVV10": 4.49, "HSE06-D3(BJ)": 5.28}, "dipole_e_Å": 0.64, "other_bonds_since_the_reactants": "Al110–O117 formed, and O81–Al110, O89–Al110 and O93–Al110 parted"}, {"state": "the surface after the step", "is": "a minimum", "lengths_Å": {"Al110–O155": 1.75}, "bonded_neighbours_Å": {"Al100": "O81 1.75, O92 1.83, O86 1.86, O121 1.87, O128 1.92", "Al110": "O129 1.72, O124 1.75, O155 1.75, O117 1.83", "O155": "O156 1.49, Al110 1.75"}, "bader_charges_e": {"Al100": 2.5, "Al110": 2.48, "O155": -0.77}, "gap_eV": {"r²SCAN+rVV10": 4.42, "HSE06-D3(BJ)": 5.23}, "band_edges_from_the_vacuum_eV": {"r²SCAN+rVV10": {"highest_filled": -5.39, "lowest_empty": -0.97}, "HSE06-D3(BJ)": {"highest_filled": -6.19, "lowest_empty": -0.97}}, "dipole_e_Å": 0.69, "other_bonds_since_the_reactants": "Al110–O117 formed, and O81–Al110, O89–Al110 and O93–Al110 parted"}, {"state": "the leaving gas", "is": "a molecule of H₂O", "lengths_Å": {"H157–O114": 0.96}, "stiff_vibrations_per_cm": [1637, 3785, 3888], "bonded_neighbours_Å": {"O114": "H157 0.96, H135 0.96", "H157": "O114 0.96"}, "bader_charges_e": {"O114": -1.25, "H157": 0.63}, "homo_lumo_gap_eV": {"r²SCAN+rVV10": 7.19, "HSE06-D3(BJ)": 7.96}}]}, "structures": {"about": "Positions in Å of the reacting groups and the atoms that hold them, with the vacuum along +z. The slab is periodic in its plane, so two bonded atoms may be printed a cell apart. The minima and saddles are r²SCAN+rVV10's.", "the path's start": "O81 2.97 6.35 10.45; O86 0.21 5.63 10.46; O89 3.81 8.74 10.46; O92 2.20 3.60 10.47; O93 1.31 8.27 10.47; Al100 1.80 5.22 11.40; Al110 2.69 7.80 11.71; O114 1.54 6.71 12.58; O117 5.13 9.75 12.60; O121 0.65 4.34 12.63; O124 4.23 7.31 12.55; O128 3.19 4.67 12.60; O129 2.31 9.34 12.62; H135 1.76 6.36 13.44; O155 1.86 9.08 15.17; O156 0.57 9.77 15.18; H157 2.04 9.12 14.17; H158 0.12 9.26 15.86", "the saddle": "O81 2.98 6.29 10.41; O86 0.22 5.67 10.44; O89 3.80 8.74 10.62; O92 2.20 3.55 10.43; O93 1.25 8.28 10.47; Al100 1.84 5.17 11.15; Al110 3.13 8.26 12.44; O114 1.87 7.10 13.36; O117 5.08 9.67 12.57; O121 0.72 4.57 12.57; O124 4.46 7.12 12.49; O128 3.15 4.76 12.53; O129 2.16 9.66 12.66; H135 2.08 6.14 13.38; O155 3.60 8.36 14.47; O156 3.18 9.59 15.16; H157 2.38 7.50 14.18; H158 3.55 9.41 16.03", "the path's end": "O81 2.98 6.27 10.38; O86 0.21 5.67 10.45; O89 3.87 8.80 10.43; O92 2.20 3.55 10.44; O93 1.23 8.27 10.46; Al100 1.85 5.18 11.15; Al110 3.45 8.49 13.42; O114 1.90 7.36 13.77; O117 5.06 9.66 12.70; O121 0.72 4.68 12.60; O124 4.34 7.21 12.62; O128 3.13 4.75 12.53; O129 2.35 9.62 12.70; H135 1.94 6.40 13.60; O155 3.85 8.68 15.14; O156 5.23 9.15 15.30; H157 1.11 7.72 13.30; H158 5.60 8.40 15.79"}, "notes_on_the_results": {"doubts": ["The old group bridged, but at the path's end O155 has no bond to Al100. ", "Another proposed path, which might be lower, came to nothing in DFT. A fragment took another site first.", "This path's product lies 2.7 eV above the lowest that was found in r²SCAN+rVV10, so the rise to it is this path's alone, and the step's may be far lower."]}, "run_times": ["search for the step's paths with the learned potential PET-MAD and D3(BJ) (158 atoms): 8,436 s on 16 vCPUs (AMD EPYC).", "first guesses at the step's saddles with the learned potential PET-MAD and D3(BJ) (158 atoms): 585 s on 16 vCPUs (AMD EPYC).", "searches for saddles and their ends with a learned potential, and not DFT, 3 runs (158 atoms): 32 to 475 s each on one shared H100.", "turning groups about their bonds, with no energies: 2 s on 4 vCPUs (AMD EPYC).", "relaxations with a learned potential, and not DFT, 2 runs (155 to 158 atoms): 28 to 44 s each on one shared H100.", "checks of the proposed structures with the learned potential PET-MAD and D3(BJ), 2 runs (158 atoms): 30 to 213 s each on 8 vCPUs (AMD EPYC, Intel Xeon).", "r²SCAN+rVV10 relaxation in VASP, with the learned potential PET-MAD choosing the steps (154 atoms): 700 s on 16 vCPUs (AMD EPYC).", "r²SCAN+rVV10 single point in VASP, after a rough start in RPBE, 16 runs (154 to 158 atoms): 261 to 768 s each on 32 vCPUs (AMD EPYC, Intel Xeon).", "r²SCAN+rVV10 relaxation of a molecule in VASP, with the learned potential PET-MAD choosing the steps, 2 runs (3 to 4 atoms): 170 to 191 s each on 8 vCPUs (AMD EPYC, Intel Xeon).", "r²SCAN+rVV10 single point of a molecule in VASP, after a rough start in RPBE, 2 runs (3 to 4 atoms): 84 to 128 s each on 8 vCPUs (AMD EPYC, Intel Xeon).", "r²SCAN+rVV10 search for saddles and their ends in VASP, with the learned potential PET-MAD choosing the steps (158 atoms): 10,458 s on 32 vCPUs (AMD EPYC).", "r²SCAN+rVV10 relaxation in VASP, with the learned potential PET-MAD choosing the steps, 12 runs (154 to 158 atoms): 421 to 976 s each on 32 vCPUs (AMD EPYC, Intel Xeon).", "search for the lowest product with the learned potential PET-MAD and D3(BJ) (158 atoms): 506 s on 16 vCPUs (AMD EPYC).", "rev-vdW-DF2 single point in VASP, after a rough start in RPBE, 6 runs (154 to 158 atoms): 229 to 406 s each on 16 vCPUs (AMD EPYC, Intel Xeon).", "RPBE single point in VASP, after a rough start in RPBE, 6 runs (154 to 158 atoms): 186 to 306 s each on 16 vCPUs (AMD EPYC, Intel Xeon).", "HSE06-D3(BJ) single point in VASP, after a rough start in RPBE, 6 runs (154 to 158 atoms): 475 to 869 s each on 32 vCPUs (AMD EPYC, Intel Xeon).", "rev-vdW-DF2 single point of a molecule in VASP, after a rough start in RPBE, 2 runs (3 to 4 atoms): 28 to 38 s each on 8 vCPUs (AMD EPYC, Intel Xeon).", "RPBE single point of a molecule in VASP, after a rough start in RPBE, 2 runs (3 to 4 atoms): 15 to 16 s each on 8 vCPUs (AMD EPYC, Intel Xeon).", "HSE06-D3(BJ) single point of a molecule in VASP, after a rough start in RPBE, 2 runs (3 to 4 atoms): 27 to 32 s each on 8 vCPUs (AMD EPYC, Intel Xeon).", "r²SCAN+rVV10 force constants by finite differences in VASP, 5 runs (154 to 158 atoms): 4,848 to 10,382 s each on 32 vCPUs (AMD EPYC, Intel Xeon).", "r²SCAN+rVV10 force constants by finite differences in VASP, 2 runs (3 to 4 atoms): 292 to 388 s each on 8 vCPUs (AMD EPYC, Intel Xeon)."]}